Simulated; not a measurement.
{"formula": "FeGe(OH)6", "space_group": "P-1", "property": "relaxed structure and ground state", "method": {"name": "r²SCAN", "program": "VASP 6.6.1", "in_general": "The crystal is relaxed with density functional theory in VASP, a plane-wave PAW code, using r²SCAN, a meta-GGA functional, with spin. DFT starts from a learned potential's guess (PET-MAD or PET-OMat) where that lies near the starting structure, and from the starting structure too where the guess goes far. A few collinear magnetic orders are tried wherever a moment survives, and the relaxation keeps the starting symmetry unless such an order lowers it. All this is at 0 K, for perfectly ordered crystals, without zero-point energy, spin–orbit coupling, a Hubbard U or long-range dispersion forces. VASP gives the energies, forces and stresses, and our own optimiser moves the atoms and the cell, with the stress corrected for the finite cutoff.", "caveats": ["The real crystal is in P4₂/n, with its H disordered. This is an ordered model of it."]}, "values": {"volume_Å3_per_atom": 7.54, "density_g_per_cm3": 3.63, "formation_energy_eV_per_atom": -1.262, "cohesive_energy_eV_per_atom": 4.07, "band_gap_eV": 1.16, "least_direct_gap_eV": 1.21, "magnetic_order": "ferrimagnetic", "net_spin_moment_μB_per_formula_unit": 2.0, "largest_atomic_spin_moment_μB": 3.48}, "structure": {"cell": {"a": 7.436, "b": 7.525, "c": 7.544, "alpha": 90.16, "beta": 90.35, "gamma": 90.14}, "sites": [["Fe", "1a", 0, 0, 0], ["Fe", "1e", 0.5, 0.5, 0], ["Fe", "1f", 0.5, 0, 0.5], ["Fe", "1g", 0, 0.5, 0.5], ["Ge", "1b", 0, 0, 0.5], ["Ge", "1c", 0, 0.5, 0], ["Ge", "1d", 0.5, 0, 0], ["Ge", "1h", 0.5, 0.5, 0.5], ["O", "2i", 0.0569, 0.4267, 0.7673], ["O", "2i", 0.0722, 0.0729, 0.731], ["O", "2i", 0.0827, 0.7344, 0.939], ["O", "2i", 0.0857, 0.7664, 0.5519], ["O", "2i", 0.2334, 0.0647, 0.4195], ["O", "2i", 0.2361, 0.4357, 0.0757], ["O", "2i", 0.2643, 0.0807, 0.0592], ["O", "2i", 0.2666, 0.4224, 0.4298], ["O", "2i", 0.4138, 0.5541, 0.7327], ["O", "2i", 0.4188, 0.9427, 0.7651], ["O", "2i", 0.4304, 0.7684, 0.0712], ["O", "2i", 0.4378, 0.7332, 0.4301], ["H", "2i", 0.0641, 0.2951, 0.7593], ["H", "2i", 0.0934, 0.7383, 0.8097], ["H", "2i", 0.1984, 0.0348, 0.7415], ["H", "2i", 0.2103, 0.7614, 0.5096], ["H", "2i", 0.2387, 0.0583, 0.289], ["H", "2i", 0.2402, 0.4397, 0.207], ["H", "2i", 0.2603, 0.2126, 0.0568], ["H", "2i", 0.2621, 0.2917, 0.4373], ["H", "2i", 0.2897, 0.5107, 0.7356], ["H", "2i", 0.3024, 0.7581, 0.037], ["H", "2i", 0.4064, 0.8131, 0.7605], ["H", "2i", 0.4347, 0.7375, 0.2998]], "relaxed_in": "r²SCAN", "starting_structure": "one from the Crystallography Open Database (Ross et al., American Mineralogist, 1988), to which we added H by geometry", "before_relaxation": {"space_group": "P1", "cell": {"a": 7.488, "b": 7.594, "c": 7.594, "alpha": 90, "beta": 90, "gamma": 90}, "sites": [["Fe", "1a", 0, 0, 0], ["Fe", "1a", 0, 0.5, 0.5], ["Fe", "1a", 0.5, 0, 0.5], ["Fe", "1a", 0.5, 0.5, 0], ["Ge", "1a", 0, 0, 0.5], ["Ge", "1a", 0, 0.5, 0], ["Ge", "1a", 0.5, 0, 0], ["Ge", "1a", 0.5, 0.5, 0.5], ["O", "1a", 0.065, 0.073, 0.268], ["O", "1a", 0.065, 0.427, 0.232], ["O", "1a", 0.083, 0.733, 0.057], ["O", "1a", 0.083, 0.767, 0.443], ["O", "1a", 0.233, 0.063, 0.579], ["O", "1a", 0.233, 0.437, 0.921], ["O", "1a", 0.267, 0.079, 0.937], ["O", "1a", 0.267, 0.421, 0.563], ["O", "1a", 0.417, 0.557, 0.267], ["O", "1a", 0.417, 0.943, 0.233], ["O", "1a", 0.435, 0.732, 0.573], ["O", "1a", 0.435, 0.768, 0.927], ["O", "1a", 0.565, 0.232, 0.073], ["O", "1a", 0.565, 0.268, 0.427], ["O", "1a", 0.583, 0.057, 0.767], ["O", "1a", 0.583, 0.443, 0.733], ["O", "1a", 0.733, 0.579, 0.437], ["O", "1a", 0.733, 0.921, 0.063], ["O", "1a", 0.767, 0.563, 0.079], ["O", "1a", 0.767, 0.937, 0.421], ["O", "1a", 0.917, 0.233, 0.557], ["O", "1a", 0.917, 0.267, 0.943], ["O", "1a", 0.935, 0.573, 0.768], ["O", "1a", 0.935, 0.927, 0.732], ["H", "1a", 0.0227, 0.1965, 0.2717], ["H", "1a", 0.098, 0.7688, 0.3135], ["H", "1a", 0.1963, 0.4359, 0.2196], ["H", "1a", 0.2124, 0.7271, 0.0308], ["H", "1a", 0.216, 0.0491, 0.7075], ["H", "1a", 0.2178, 0.462, 0.7939], ["H", "1a", 0.2824, 0.2997, 0.5176], ["H", "1a", 0.2879, 0.2068, 0.9522], ["H", "1a", 0.2896, 0.9767, 0.2244], ["H", "1a", 0.303, 0.7289, 0.5668], ["H", "1a", 0.4159, 0.6869, 0.2785], ["H", "1a", 0.4747, 0.7769, 0.803], ["H", "1a", 0.5237, 0.2194, 0.1962], ["H", "1a", 0.5886, 0.3134, 0.7201], ["H", "1a", 0.6963, 0.2832, 0.4233], ["H", "1a", 0.7091, 0.021, 0.7825], ["H", "1a", 0.7216, 0.7069, 0.4594], ["H", "1a", 0.726, 0.7974, 0.0222], ["H", "1a", 0.7762, 0.9521, 0.2918], ["H", "1a", 0.7836, 0.5463, 0.2072], ["H", "1a", 0.7914, 0.2798, 0.9815], ["H", "1a", 0.8034, 0.5682, 0.7798], ["H", "1a", 0.9015, 0.2142, 0.6851], ["H", "1a", 0.9726, 0.8023, 0.7243]]}}, "notes_on_the_results": {"notes": ["Relaxed FeGe(OH)₆: space group P-1, 56 atoms in the primitive cell, 7.54 Å³ per atom, 3.63 g/cm³", "The crystal began in space group P1 with 56 atoms in the primitive cell, and ended within 0.03 Å of this higher symmetry.", "Neighbours: Fe1, Fe2, Fe3 and Fe4 have 6 O at 2.10 to 2.17 Å [FeO₆ octahedron, angles 84 to 96°]. Ge1, Ge2, Ge3 and Ge4 have 6 O at 1.89 to 1.92 Å [GeO₆ octahedron]. O1, O2, O3, O4, O5, O6, O7, O8, O9, O10, O11 and O12 have 1 H at 0.98 to 0.99 Å, 1 Ge at 1.89 to 1.92 Å and 1 Fe at 2.10 to 2.17 Å (Ge–O–Fe 134 to 139°). H1, H6, H7, H8 and H12 have 1 O at 0.98 to 0.99 Å, and face 1 O at 1.69 to 1.74 Å (O–H···O 171 to 176°). H2, H3, H4, H5, H9, H10 and H11 have 1 O at 0.98 to 0.99 Å, and face 1 O at 1.75 to 1.96 Å (O–H···O 171 to 175°). The shortest Fe–Ge distance is 3.72 Å.", "DFT ends in this structure both from the starting structure and from a learned potential's guess.", "Formation energy: −1.262 eV per atom, from ferromagnetic bcc Fe (space group Im-3m), Ge (space group Fd-3m), O₂ molecules and H₂ molecules.", "Magnetism: undecided, since a doubled cell would be over our limit of 80 atoms, and so no order that alternates from cell to cell was tried. The results here are for the lowest order that was found without doubling the cell, which is ferrimagnetic, with a net moment of 2.00 μB per formula unit (μ₀M = 0.221 T). There too, the lowest states are too close to rank with confidence. Spins are opposed in all of the Fe1–Fe3 pairs at 5.28 Å and in none of the Fe2–Fe4 pairs at 5.28 Å. The moments within atomic spheres, whose radii are about 0.4 of each atom's shortest bond and so grow with it, are Fe4 3.48, Fe1 −3.45, Fe2 3.46, Fe3 3.47 μB.", "This is the lowest state found from eight collinear starts. On the structure relaxed from parallel spins, rougher runs with fewer k-points give the states these energies in meV per Fe, by the share of pairs that are opposed: this order (none of Fe2–Fe4 at 5.28 Å, none of Fe3–Fe4 at 5.28 Å and all of Fe1–Fe2 at 5.28 Å), −0.6; all of Fe2–Fe4 at 5.28 Å, none of Fe3–Fe4 at 5.28 Å and none of Fe1–Fe2 at 5.28 Å, −0.4; none of Fe2–Fe4 at 5.28 Å, all of Fe3–Fe4 at 5.28 Å and all of Fe1–Fe2 at 5.28 Å, −0.4; parallel, 0. With each relaxed and with the full k-points, this state lies 0.7 meV per Fe below parallel spins. In the rougher runs, an opposed order at +0.2 meV per Fe has a gap in r²SCAN that is 0.16 eV wider than parallel spins'. The list leaves out further states, from 0.0 up.", "Band gap (r²SCAN): 1.16 eV, from the top of the valence bands at the zone-boundary point k = (0, 0.5, 0) in the minority spin to the bottom of the conduction bands at the zone-boundary point k = (0, 0.5, 0) in the other. The least direct gap within one spin is 1.21 eV, at Γ. Here k is in the reciprocal axes of the conventional cell."]}, "run_times": {"this_calculation": ["The learned potential PET-OMat, first guess at the structure, which DFT may not use (56 atoms): 25 s on 4 vCPUs (AMD EPYC).", "VASP, r²SCAN single point, 10 runs (56 atoms, 16 k-points, light settings): from 9.5 min to 89 min (spin-polarised) on 16 vCPUs, summing to 6.8 h.", "VASP, r²SCAN single point (56 atoms, 4×4×4 k-mesh, spin-polarised): 2.7 h on 32 vCPUs (AMD EPYC).", "The learned potential PET-OMat, finite-difference Hessian to precondition DFT's relaxation, 7 runs (56 atoms): 43 to 63 s each on 4 vCPUs (AMD EPYC), summing to 6.0 min.", "VASP, r²SCAN relaxation, 5 runs (56 atoms, spin-polarised): from 53 min (16 k-points, 1 step) to 5.2 h (24 k-points, 10 steps) on 32 vCPUs (AMD EPYC), summing to 17 h.", "VASP, r²SCAN relaxation (56 atoms, 12 k-points, spin-polarised, 2 steps): 24 min on 16 vCPUs (Intel Xeon).", "VASP, r²SCAN relaxation, unconverged (56 atoms, 12 k-points, spin-polarised, 26 steps): 3.8 h on 32 vCPUs (AMD EPYC).", "VASP, r²SCAN single point with band energies (56 atoms, 48 k-points, bands at 90 k-points, spin-polarised): 2.7 h on 32 vCPUs (AMD EPYC).", "Together these used 967 vCPU-hours."]}}